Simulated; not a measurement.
{"formula": "Ga2S3", "space_group": "P6_1", "property": "lattice thermal conductivity", "of": {"temperature_K": 600}, "method": {"name": "the phonons' Boltzmann equation with three-phonon, four-phonon and isotope scattering, and wave-like tunnelling between branches, on forces from r²SCAN", "program": "The DFT code, phono3py 4.13 and FourPhonon 1.3, with our own scripts for the force constants", "known_error": "In our test of r²SCAN near 300 K on 44 crystals that are bonded in three dimensions, it lay typically 13% above single crystals' measured values and 50% above polycrystals', and one in ten was off by a factor of 2."}, "notes": ["The conductivity is a mean over directions, for the perfect lattice as it is at 0 K, whether or not that survives to this temperature.", "The force constants were fitted to the forces in 48 randomly displaced supercells, with Born charges found by perturbation theory with r²SCAN.", "The strongest bonds set the cubic forces' share, which says little of a loosely held atom.", "The carriers' medians are weighted by the heat that each mode carries, and that of the free path needn't be the product of the other two. These medians follow whichever modes still carry the heat, so more scattering can raise them.", "Branches are counted from the lowest at each wavevector.", "The phonons' mesh has 147 wavevectors, and a listed mode's share of the heat is that of all its equivalent wavevectors together. The modes nearest Γ also stand for the longer waves that the mesh misses, so their shares, and those of the lowest frequencies, depend on the mesh. The four-phonon rates are sampled at random, so the lifetime and share of a mode that is scattered mostly that way can be far off.", "Tunnelling between branches is in the conductivity, and is left out of the shares of the heat and of the medians.", "The grains' walls are taken to scatter every phonon. The values by axis within one grain have the bulk crystal's tunnelling.", "An element's sites are numbered in the order in which the structure lists them.", "Wavevectors q are in the reciprocal axes of the conventional cell.", "The remaining notes are on the crystal's structure and ground state.", "The gap in r²SCAN is typically 20 to 30% too narrow, by our tests."], "values": {"conductivity_W_per_m_K": 3.0, "conductivity_by_axis_W_per_m_K": {"a": 2.9, "b": 2.9, "c": 3.1}, "isotopically_pure_conductivity_W_per_m_K": 3.0, "conductivity_in_100_nm_grains_W_per_m_K": 1.9, "conductivity_by_axis_within_one_100_nm_grain_W_per_m_K": {"a": 1.9, "b": 1.9, "c": 1.9}, "frequency_below_which_heat_is_carried_in_100_nm_grains_cm-1": {"50%": 46, "90%": 84}, "percent_of_heat_by_the_lowest_three_branches_in_100_nm_grains": 54, "lattice_thermal_diffusivity_mm2_per_s": 1.6, "isochoric_heat_capacity_MJ_per_m3_K": 1.83, "heat_carriers": {"median_free_path_nm": 71, "median_speed_km_per_s": 2.4, "median_lifetime_ps": 20, "percent_of_heat_capacity_that_carries_half_the_heat": 0.47}, "frequency_below_which_heat_is_carried_cm-1": {"50%": 38, "90%": 70}, "percent_of_heat_by_frequency_cm-1": {"0 to 20": 7, "20 to 30": 27, "30 to 40": 19, "40 to 50": 20, "50 to 60": 10, "60 to 70": 7, "70 to 80": 3, "80 to 90": 1, "90 to 100": 1, "over 100": 5}, "percent_of_heat_by_branch": {"1": 27, "2": 23, "3": 14, "4": 7, "5": 14, "6": 2, "7 to 90": 13}, "modes_that_carry_the_most_heat": [{"branch": 5, "at": "q = (1/7, 0, 1/3)", "equivalent_wavevectors": 12, "frequency_cm-1": 46, "speed_km_per_s": 3.9, "lifetime_ps": 19, "percent_of_heat": 8.9}, {"branch": 1, "at": "q = (1/7, 0, 1/3)", "equivalent_wavevectors": 12, "frequency_cm-1": 26, "speed_km_per_s": 2.5, "lifetime_ps": 40, "percent_of_heat": 7.3}, {"branch": 3, "at": "q = (1/7, 0, 0)", "equivalent_wavevectors": 6, "frequency_cm-1": 34, "speed_km_per_s": 3.9, "lifetime_ps": 26, "percent_of_heat": 7.1}, {"branch": 2, "at": "q = (1/7, 0, 0)", "equivalent_wavevectors": 6, "frequency_cm-1": 24, "speed_km_per_s": 2.7, "lifetime_ps": 51, "percent_of_heat": 6.9}, {"branch": 1, "at": "q = (1/7, 0, 0)", "equivalent_wavevectors": 6, "frequency_cm-1": 21, "speed_km_per_s": 2.4, "lifetime_ps": 62, "percent_of_heat": 6.7}, {"branch": 2, "at": "q = (1/7, 0, 1/3)", "equivalent_wavevectors": 12, "frequency_cm-1": 30, "speed_km_per_s": 2.8, "lifetime_ps": 27, "percent_of_heat": 6.2}, {"branch": 1, "at": "q = (0, 0, 1/3)", "equivalent_wavevectors": 2, "frequency_cm-1": 16, "speed_km_per_s": 2.7, "lifetime_ps": 110, "percent_of_heat": 3.7}, {"branch": 2, "at": "q = (0, 0, 1/3)", "equivalent_wavevectors": 2, "frequency_cm-1": 16, "speed_km_per_s": 2.5, "lifetime_ps": 92, "percent_of_heat": 2.9}], "heat_capacity_weighted_anharmonic_linewidth_percent_of_frequency": 2.7, "cubic_forces_at_classical_thermal_displacements_percent_of_harmonic": 24, "four_phonon_percent_of_heat_carrying_phonons_scattering": 16, "tunnelling_percent_of_conductivity": 9}, "structure": {"cell": {"a": 6.477, "c": 18.14}, "sites": [["Ga", "6a", 0.0055, 0.3316, 0], ["Ga", "6a", 0.0183, 0.364, 0.6636], ["S", "6a", 0.0014, 0.3457, 0.872], ["S", "6a", 0.0149, 0.3337, 0.5363], ["S", "6a", 0.0138, 0.6744, 0.7113]], "relaxed_in": "r²SCAN", "starting_structure": "a calculated one from the Materials Cloud three-dimensional crystals database, as copied in the data set Massive Atomic Diversity"}, "ground_state": {"method": "r²SCAN", "program": "dft", "energy_above_hull_meV_per_atom": 0, "magnetic_order": "none"}, "notes_on_the_results": {"notes": ["The conductivity would be 20% higher without four-phonon scattering, and unchanged in the relaxation-time approximation.", "Our own correction for the longest sound waves, which phono3py's mesh samples poorly, gives 19% of the conductivity.", "Tunnelling isn't calculated again for the mean values without four-phonon scattering, with one isotope of each element and in grains, but is held at 0.27 W/(m K).", "By the fitted force constants, the lowest optical mode at Γ is 45 cm⁻¹, moving the atoms mostly perpendicular to c, with 60% of its kinetic energy on Ga (30% on Ga1 and 30% on Ga2) and 40% on S (15% on S3 and 13% on S2); and the lowest mode of the waves that double the cell, at A, is 24 cm⁻¹, moving the atoms mostly perpendicular to c, with 60% of its kinetic energy on Ga (30% on Ga2 and 30% on Ga1) and 40% on S (14% on S3 and 13% on S2). Under 40 cm⁻¹ the fit can be off by tens of cm⁻¹, and can hide a weak instability.", "A separate calculation of its harmonic spectrum, by frozen waves, found no imaginary mode at its own wavevectors."]}, "run_times": {"this_property": ["Drawing of randomly displaced supercells: 2 s on 4 vCPUs (AMD EPYC).", "r²SCAN single point, 52 runs: from 11 s (90 atoms, 3 k-points) to 73 s (150 atoms, 2×2×2 k-mesh) on 16 vCPUs (AMD EPYC), summing to 23 min.", "r²SCAN DFPT permittivity and Born charges with their ground state (30 atoms, 50 k-points, further k-points of its own for the field's response): 99 s on 16 vCPUs (AMD EPYC).", "phono3py and FourPhonon, phonon Boltzmann transport with three-phonon scattering and randomly sampled four-phonon processes, after a fit of force constants to given forces (30 atoms, 147 three-phonon q-points): 4.6 min on 16 vCPUs (Intel Xeon).", "Together these used 7.7 vCPU-hours."]}}